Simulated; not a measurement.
{"series": "Core levels after adsorption of S on hydroxylated amorphous oxides", "what_changes": "the oxide", "about": "These values are gathered from the members' own records, and the series may have further members that aren't given here. A pair of members is compared in the methods that have both. The methods disagree on it if two put it in opposite orders, each by more than any stated margin, and it's otherwise too close to tell if one is within that margin. Signs are counted likewise. A percentage is null where the mean size is within the margin. Agreement between methods doesn't show that they're right.", "quantities": [{"quantity": "S 2p3/2 binding energy from the clean face's vacuum level, in eV", "methods_and_checks": ["Plane-wave PAW DFT in VASP 6.6.1, as the difference of total energies with and without a core hole, corrected on a surface for the hole's periodic images. Each functional takes the same structure, which r²SCAN+rVV10 in our DFT code relaxed, mostly from a learned potential's proposal. Each element's binding energies are tied to one measured line, so the functionals' agreement on their size shows little, and it's their changes between members that test them. The runs have a frozen core, and on our test molecules r²SCAN's 2p shifts of Al, Si, P and S were on average 6 to 7% larger than all-electron PySCF's, by up to 0.6 eV, and some metals' were off by as large a share or more. A small shift whose initial- and final-state parts nearly cancel can be off by a larger one. A member with unlike atoms of an element gives the sort that its note names. Unless the quantity names an element, that atom can be of another element from one member to the next, as the one that binds comes first. Outside metals each face has its own zero, its vacuum level, so a change of binding energy between faces includes that of their potentials, and spectra wouldn't show it as it stands. Members can differ in their site and coverage, and their own records have the known errors."], "members": [{"member": "amorphous Al₂O₃ with 7.2 OH per nm²", "note": "2p3/2 of S, bonded to O of the surface; its own record has a doubt; its sort is unchecked against measurements. Its energy was slow to settle, probably as electrons drifted into a level that the hole pulls down, so every functional's value may include some or all of that transfer.", "r²SCAN": 167.48, "HSE06": 167.59, "PBEsol": 167.51}, {"member": "amorphous SiO₂ with 4.1 OH per nm²", "note": "2p3/2 of S, bonded to O and Si of the surface; its sort is unchecked against measurements", "r²SCAN": 169.85, "HSE06": 169.97, "PBEsol": 169.79}, {"member": "amorphous HfO₂ with 6.7 OH per nm²", "note": "2p3/2 of S, bonded to O of the surface; its sort is unchecked against measurements", "r²SCAN": 167.25, "HSE06": 167.33, "PBEsol": 167.31}], "agreement": {"margin": 0.1, "all methods": {"on_each_member's_sign": {"agree": 3, "disagree": 0}, "on_each_pair's_order": {"agree": 3, "disagree": 0}}, "HSE06 against r²SCAN": {"on_each_member's_sign": {"agree": 3, "disagree": 0}, "on_each_pair's_order": {"agree": 3, "disagree": 0}, "mean_difference": 0.103, "mean_absolute_difference_as_percent_of_the_mean_size": 0.1, "mean_absolute_difference_in_changes_between_members_as_percent_of_their_mean_size": 1.5}, "PBEsol against r²SCAN": {"on_each_member's_sign": {"agree": 3, "disagree": 0}, "on_each_pair's_order": {"agree": 3, "disagree": 0}, "mean_difference": 0.01, "mean_absolute_difference_as_percent_of_the_mean_size": 0.0, "mean_absolute_difference_in_changes_between_members_as_percent_of_their_mean_size": 4.6}}}, {"quantity": "shift from the substrate's own line, of a surface atom that the species has changed, in eV", "methods_and_checks": ["Plane-wave PAW DFT in VASP 6.6.1, as the difference of total energies with and without a core hole, corrected on a surface for the hole's periodic images. Each functional takes the same structure, which r²SCAN+rVV10 in our DFT code relaxed, mostly from a learned potential's proposal. Each element's binding energies are tied to one measured line, so the functionals' agreement on their size shows little, and it's their changes between members that test them. The runs have a frozen core, and on our test molecules r²SCAN's 2p shifts of Al, Si, P and S were on average 6 to 7% larger than all-electron PySCF's, by up to 0.6 eV, and some metals' were off by as large a share or more. A small shift whose initial- and final-state parts nearly cancel can be off by a larger one. A member with unlike atoms of an element gives the sort that its note names. Unless the quantity names an element, that atom can be of another element from one member to the next, as the one that binds comes first. Outside metals each face has its own zero, its vacuum level, so a change of binding energy between faces includes that of their potentials, and spectra wouldn't show it as it stands. Members can differ in their site and coverage, and their own records have the known errors."], "members": [{"member": "amorphous Al₂O₃ with 7.2 OH per nm²", "note": "1s of surface O bonded to H and Al, and to S of the species; its sort is unchecked against measurements", "r²SCAN": 2.76, "HSE06": 2.7, "PBEsol": 2.72}, {"member": "amorphous SiO₂ with 4.1 OH per nm²", "note": "1s of surface O bonded to Si, and to S of the species; its sort is unchecked against measurements", "r²SCAN": 0.27, "HSE06": 0.28, "PBEsol": 0.28}, {"member": "amorphous HfO₂ with 6.7 OH per nm²", "note": "1s of surface O bonded to 2 Hf, and to S of the species; its sort is unchecked against measurements", "r²SCAN": 1.72, "HSE06": 1.68, "PBEsol": 1.64}], "agreement": {"margin": 0.1, "all methods": {"on_each_member's_sign": {"agree": 3, "disagree": 0}, "on_each_pair's_order": {"agree": 3, "disagree": 0}}, "HSE06 against r²SCAN": {"on_each_member's_sign": {"agree": 3, "disagree": 0}, "on_each_pair's_order": {"agree": 3, "disagree": 0}, "mean_difference": -0.03, "mean_absolute_difference_as_percent_of_the_mean_size": 2.3, "mean_absolute_difference_in_changes_between_members_as_percent_of_their_mean_size": 2.8}, "PBEsol against r²SCAN": {"on_each_member's_sign": {"agree": 3, "disagree": 0}, "on_each_pair's_order": {"agree": 3, "disagree": 0}, "mean_difference": -0.0367, "mean_absolute_difference_as_percent_of_the_mean_size": 2.7, "mean_absolute_difference_in_changes_between_members_as_percent_of_their_mean_size": 3.6}}}]}